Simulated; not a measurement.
{"formula": "Sr2RuNbO6", "space_group": "I4/m", "property": "magnetic moments under pressure", "method": {"name": "r²SCAN, from cells of slightly less and more volume with the shape and atoms relaxed, at 0 K", "program": "dft", "known_error": "In our tests of r²SCAN on three strongly magnetic metals, the net moment's fall with pressure was within 12% of the measured one in two of them, but three times too small in YFe₂, and in 29 crystals whose d ln m/d ln V was 1 or more, another meta-GGA found no magnetic order in half, and typically differed by a factor of two in the rest."}, "notes": ["The remaining notes are on the crystal's structure and ground state.", "Without a U, r²SCAN can turn an insulating oxide or halide with moments into a metal.", "r²SCAN can give a metal moments that are too large, or that the real one lacks, and can choose the wrong order."], "caution": "Some of these results are doubtful; see the notes after them.", "structure": {"cell": {"a": 5.59, "c": 8.038}, "sites": [["Sr", "4d", 0, 0.5, 0.25], ["Ru", "2a", 0, 0, 0], ["Nb", "2b", 0, 0, 0.5], ["O", "4e", 0, 0, 0.2535], ["O", "8h", 0.2185, 0.2851, 0]], "relaxed_in": "r²SCAN", "starting_structure": "a calculated one, made by putting other elements into a structure from the Materials Project or the Crystallography Open Database and relaxing it with the learned potential PET-OMat"}, "values": {"log_moment_slope_with_log_volume": 0.13, "hydrostatic_bulk_modulus_GPa": 184}, "ground_state": {"method": "r²SCAN", "program": "dft", "energy_above_hull_meV_per_atom": 7, "magnetic_order": "ferromagnetic"}, "notes_on_the_results": {"notes": ["With 2% less and more volume (steps of 0.02 in ln V), and the shape and atoms relaxed, in the same magnetic order, the pressure changes by +3.84 and −3.51 GPa, which is a bulk modulus of 184 GPa. Each 1% of volume changes a by 0.36% and c by 0.29%.", "The integral of the spin density's size, which is 0.13 μB per atom, changes by −0.27% when squeezed and by +0.24% when stretched, so d ln m/d ln V is 0.13. The net moment doesn't change.", "Its elastic constants didn't settle whether the structure is mechanically stable, and these results are for it with its symmetry kept.", "The remaining notes are on the crystal's structure and ground state.", "The Ru ions lie on a symmetry axis and, by a rough count from the net moment, may have their d level partly filled. Uniform strains that split it led to no clearly lower state, but no run started from a Jahn–Teller distortion that alternates from ion to ion. So r²SCAN could have missed a gap that needs such a distortion, or an order of the orbitals or charges.", "The ground state leaves out spin–orbit coupling, which is strong on Ru, and can change or remove the moments, and with them the order and any gap."]}, "run_times": {"this_property": ["r²SCAN relaxation in a fixed cell, 5 runs (10 atoms, 9×9×9 k-mesh, spin-polarised): from 19 s (3 steps) to 26 s (4 steps) on 16 vCPUs (AMD EPYC), summing to 1.9 min."]}}